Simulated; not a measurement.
{"material": "amorphous Si₈₄Ba₁₆ oxide", "family": "silicate glasses and oxynitrides", "design": {"base": "Si", "second": "Ba", "second_percent": 16, "third": null, "third_percent": 0, "fourth": null, "fourth_percent": 0, "nitrogen": 0}, "nominal_atomic_percent": {"Ba": 5.63, "O": 64.79, "Si": 29.58}, "method": "One cell of this glass, which learned potentials quenched from the melt and DFT then relaxed. One cell's values scatter about the glass's. Springs kept the hot anions from pairing. So fast a quench leaves more disorder than a real glass has, and the composition may really crystallise or unmix. VASP then calculated the cells in r²SCAN+rVV10 at one k-point, without spin. A cell counts as relaxed if no force is over 0.15 eV/Å. A learned potential proposes how the ions follow a strain or a field, and directions in which it slides are pinned. That can leave one cell's modulus a fifth too high. The moduli are Voigt's averages, an upper bound. Neighbours are counted within 1.32 times the cation's usual distance to its three nearest anions, and their means are over the cations. The mean bond length averages each kind of bond's median. The formation energy is from the elements' crystals and molecules, whose runs had their own cutoff and k-meshes, with no correction. The electrons' responses are plain r²SCAN's. The spectrum is of independent electrons on a finer mesh, with the empty bands raised by HSE06's shift. Tauc's line is fitted where α is 30,000 to 200,000 per cm, and no gap is given where it ends well below the cells' lowest transitions. The index is at 633 nm, from ε∞ in a finite field, with that spectrum's dispersion.", "check_against_measurements": {"summary": "Against measurements on dense films and bulk glasses of oxides and oxynitrides, this method's mean error, and its root-mean-square error in a change, were: density 1% low and 5% (45 cases); Young's modulus 18% low and 21% (29 cases); index 1% high and 3% (34 cases); dielectric constant κ 3% low and 37% (76 cases); Tauc gap 13% low and 23% (31 cases, and 1 with no value). Over amorphous materials of all sorts, they were 1% high and 2% for 50 bond lengths, and 1% high and 13% for 53 coordination numbers. No formation energy or thermal conductivity was compared.", "properties": {"density": {"bar": "met", "least_change_taken_as_resolved": "12%"}, "Young's modulus": {"bar": "missed, with an error in a change of 21% (23% among films), against a bar of 11% and 64% for predicting no change", "least_change_taken_as_resolved": "26%"}, "refractive index": {"bar": "missed, with an error in a change of 4.1% among films, against a bar of 3.5% and 19% for predicting no change", "least_change_taken_as_resolved": "7%"}, "dielectric constant κ": {"bar": "missed, with an error in a change of 37% (45% among films), against a bar of 15% and 90% for predicting no change", "least_change_taken_as_resolved": "57%"}, "Tauc gap": {"bar": "missed, with an error in a change of 23%, against a bar of 9% and 39% for predicting no change", "least_change_taken_as_resolved": "26%"}, "mean bond length": {"bar": "missed, with an error in a change of 2.7% among films, against a bar of 2% and 22% for predicting no change", "least_change_taken_as_resolved": "4%"}, "mean coordination number": {"bar": "missed, with an error in a change of 13% (15% among films), against a bar of 10% and 69% for predicting no change", "least_change_taken_as_resolved": "17%"}}}, "atoms_in_the_cell": {"Ba": 6, "O": 66, "Si": 30}, "density_g_per_cm3": 2.977, "youngs_modulus_gpa": 51.206, "mean_coordination": 4.556, "mean_bond_length_angstrom": 1.952, "formation_energy_ev_per_atom": -3.05, "static_dielectric_constant": 6.109, "refractive_index": 1.554, "tauc_gap_ev": 6.517, "bulk_modulus_gpa": 27.882, "shear_modulus_gpa": 21.445, "electronic_dielectric_constant": 2.381, "hse06_gap_between_levels_at_gamma_ev": 5.246, "failures": [], "structure_from_the_learned_potential": {"cubic_cell_side_angstrom": 11.585, "positions_angstrom": {"Ba": [[8.221, 3.004, 3.233], [10.293, 8.356, 10.994], [2.683, 6.855, 1.281], [0.016, 8.622, 4.201], [0.359, 3.475, 0.12], [2.137, 8.341, 8.308]], "O": [[3.711, 4.541, 1.318], [4.003, 8.27, 6.059], [6.01, 1.703, 10.463], [9.621, 1.451, 4.351], [5.242, 9.8, 7.775], [4.054, 1.106, 0.543], [0.769, 10.542, 7.401], [6.852, 10.733, 5.987], [8.276, 2.065, 0.322], [6.533, 5.506, 7.784], [0.078, 0.189, 3.197], [2.325, 6.184, 10.372], [1.201, 4.572, 5.594], [7.282, 11.255, 8.559], [3.767, 10.152, 1.152], [7.202, 7.304, 3.342], [3.516, 0.565, 2.991], [10.379, 9.289, 6.158], [9.034, 3.913, 7.595], [0.279, 2.782, 3.838], [6.616, 7.808, 6.518], [2.588, 8.664, 3.69], [11.273, 8.647, 8.716], [10.394, 3.572, 9.917], [10.173, 4.348, 5.203], [7.595, 10.156, 3.626], [7.549, 6.718, 0.797], [6.439, 5.582, 5.155], [8.521, 8.921, 1.638], [2.133, 5.539, 7.859], [3.477, 1.19, 9.617], [0.319, 0.956, 5.718], [2.797, 0.3, 6.462], [2.168, 3.535, 9.617], [1.198, 7.249, 6.146], [9.882, 10.815, 8.299], [6.103, 6.234, 10.342], [8.963, 1.641, 8.765], [5.962, 5.082, 2.678], [7.707, 3.632, 9.88], [4.638, 7.101, 3.78], [9.656, 6.824, 2.551], [0.052, 6.197, 0.89], [11.123, 5.55, 7.358], [5.456, 8.344, 0.093], [4.764, 7.332, 8.351], [11.395, 9.905, 1.29], [1.649, 0.275, 1.117], [10.775, 0.946, 0.72], [9.99, 4.252, 1.853], [6.376, 10.501, 1.271], [0.169, 5.464, 3.387], [8.711, 6.172, 6.376], [6.237, 3.683, 0.576], [1.238, 1.444, 8.22], [7.83, 8.346, 10.304], [5.187, 2.677, 2.699], [8.685, 11.556, 1.717], [5.054, 9.718, 4.238], [6.01, 0.577, 3.914], [5.284, 0.809, 7.201], [3.437, 2.646, 7.46], [8.951, 11.395, 10.651], [4.315, 4.843, 9.106], [4.217, 2.054, 5.058], [5.028, 10.832, 10.585]], "Si": [[10.724, 5.641, 2.082], [6.338, 10.663, 4.473], [5.217, 8.32, 7.138], [4.667, 0.845, 10.649], [8.773, 0.085, 9.028], [7.776, 10.288, 2.047], [10.86, 9.719, 7.584], [9.785, 4.986, 6.676], [6.017, 6.274, 3.746], [9.188, 0.719, 0.377], [9.114, 3.233, 9.078], [2.56, 2.218, 8.754], [7.039, 2.807, 11.08], [0.078, 4.25, 4.483], [5.463, 5.939, 8.914], [3.966, 8.49, 4.41], [6.808, 7.478, 11.1], [3.198, 0.086, 1.481], [3.959, 1.441, 6.52], [5.188, 9.917, 0.345], [5.124, 4.018, 1.734], [7.12, 6.253, 6.479], [11.18, 1.323, 4.297], [4.687, 1.476, 3.633], [6.194, 11.073, 7.415], [8.215, 7.386, 2.099], [0.135, 11.41, 1.601], [1.026, 5.781, 6.691], [2.71, 5.083, 9.308], [1.222, 0.424, 6.924]]}}, "structure_relaxed_by_dft": {"cubic_cell_side_angstrom": 11.494, "positions_angstrom": {"Ba": [[8.097, 3.027, 3.218], [10.228, 8.155, 10.89], [2.636, 6.744, 1.369], [11.461, 8.606, 4.153], [0.522, 3.395, 0.289], [2.147, 8.32, 8.287]], "O": [[3.408, 4.22, 1.097], [3.918, 8.402, 6.094], [5.96, 1.712, 10.323], [9.535, 1.434, 4.209], [5.445, 9.689, 7.773], [4.129, 1.058, 0.591], [0.747, 10.382, 7.244], [6.909, 10.823, 5.953], [8.178, 2.024, 0.365], [6.351, 5.321, 7.554], [0.113, 0.117, 3.171], [2.3, 6.177, 10.365], [1.236, 4.502, 5.591], [7.322, 11.377, 8.52], [3.779, 10.018, 1.153], [7.002, 7.25, 3.193], [3.528, 0.559, 3.012], [10.166, 9.138, 6.115], [9.05, 3.87, 7.613], [0.369, 2.708, 3.769], [6.49, 7.644, 6.308], [2.502, 8.901, 3.726], [11.192, 8.523, 8.63], [10.407, 3.805, 9.986], [10.129, 4.174, 5.157], [7.561, 10.029, 3.62], [7.57, 6.619, 0.704], [6.244, 5.44, 4.898], [8.531, 8.801, 1.639], [2.048, 5.551, 7.859], [3.386, 1.169, 9.611], [0.246, 0.953, 5.683], [2.749, 0.292, 6.39], [2.068, 3.513, 9.563], [1.273, 7.227, 6.037], [9.864, 10.746, 8.239], [6.174, 6.116, 10.136], [9.195, 1.683, 8.938], [5.419, 5.296, 2.394], [7.709, 3.627, 9.849], [4.469, 7.227, 3.821], [9.497, 6.647, 2.645], [0.043, 6.199, 0.96], [10.986, 5.618, 7.174], [5.419, 8.2, 0.041], [4.74, 7.246, 8.253], [11.351, 9.784, 1.22], [1.694, 0.262, 1.102], [10.733, 0.945, 0.733], [9.959, 4.146, 1.867], [6.382, 10.349, 1.235], [0.205, 5.398, 3.4], [8.524, 5.942, 6.136], [6.118, 3.651, 0.567], [1.178, 1.371, 8.179], [7.771, 8.327, 10.167], [5.093, 2.777, 2.735], [8.667, 11.444, 1.764], [5.022, 9.805, 4.297], [6.075, 0.665, 3.808], [5.198, 0.776, 7.254], [3.36, 2.624, 7.437], [8.917, 11.247, 10.634], [4.23, 4.783, 9.074], [4.261, 2.034, 5.076], [5.01, 10.718, 10.473]], "Si": [[10.635, 5.562, 2.119], [6.365, 10.677, 4.455], [5.21, 8.267, 7.072], [4.646, 0.823, 10.563], [8.829, 0.136, 9.031], [7.768, 10.162, 2.043], [10.741, 9.583, 7.502], [9.691, 4.895, 6.574], [5.756, 6.297, 3.593], [9.139, 0.705, 0.422], [9.184, 3.303, 9.144], [2.476, 2.187, 8.723], [6.978, 2.791, 11.0], [0.134, 4.152, 4.461], [5.405, 5.822, 8.772], [3.865, 8.643, 4.45], [6.792, 7.383, 10.931], [3.233, 0.047, 1.507], [3.918, 1.42, 6.516], [5.185, 9.782, 0.312], [4.876, 3.955, 1.601], [6.937, 6.073, 6.248], [11.095, 1.283, 4.219], [4.689, 1.506, 3.621], [6.249, 11.051, 7.402], [8.135, 7.277, 2.059], [0.18, 11.284, 1.566], [1.027, 5.78, 6.612], [2.633, 5.059, 9.292], [1.173, 0.387, 6.852]]}}, "run_times": ["melt and quench on the learned potential PET-MAD-S 1.6 (with VASP's single points, to correct its pressure), 6 runs (99 to 102 atoms): 5,795 to 7,757 s each on 4 vCPUs (AMD EPYC).", "r²SCAN+rVV10 relaxation in VASP, 6 runs (99 to 102 atoms): 391 to 1,772 s each on 16 vCPUs (AMD EPYC).", "r²SCAN response to a field in VASP, 4 runs (99 to 102 atoms): 1,266 to 2,093 s each on 16 vCPUs (AMD EPYC, Intel Xeon).", "r²SCAN+rVV10 force constants in VASP, 4 runs (99 to 102 atoms): 465 to 1,018 s each on 16 vCPUs (AMD EPYC, Intel Xeon).", "r²SCAN+rVV10 elastic constants in VASP, 6 runs (99 to 102 atoms): 881 to 1,642 s each on 16 vCPUs (AMD EPYC).", "HSE06 levels in VASP, 4 runs (99 to 102 atoms): 195 to 243 s each on 16 vCPUs (AMD EPYC, Intel Xeon).", "r²SCAN optical spectrum in VASP, 4 runs (99 to 102 atoms): 498 to 1,015 s each on 16 vCPUs (AMD EPYC, Intel Xeon).", "r²SCAN response to a field in VASP (again, by damped steps, as the Born charges had missed their sum rule) (99 atoms): 2,363 s on 16 vCPUs (AMD EPYC)."]}